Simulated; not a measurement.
{"formula": "VIr", "space_group": "P4/mmm", "property": "orbital make-up of the electronic states", "method": {"name": "r²SCAN, with Löwdin's projections of the states", "program": "our DFT code", "known_error": "In our tests on 61 crystals, our DFT code and VASP agreed within 0.05 eV on a centre and 1 point on a share nine times in ten, but another choice of orbitals often changes a share by 10 to 60% of itself, and typically moves a centre by 0.1 eV, or by 0.3 for an early metal's d and 0.7 for a metal's p."}, "notes": ["Our DFT code projects the states on free atoms' orbitals, made orthogonal by Löwdin's method, and our own script averages over energy, so counts and shares are approximate.", "A shell's centre is the mean energy of the middle 80% of its filled states, over all its element's atoms, and its marks are the means around their 10% and 90% points. Its count includes its share of the bonds, so a formally empty shell has one too.", "Energies are from the Fermi level, and states are counted down to −12 eV, or −17 for V 3d. A shell may have gaps between its marks, so its centre is a mean and needn't be a level. Weight in a distant band can pull a mark far out, and the centre too.", "Densities of states are of both spins, and are converged to about 5%, except beside narrow peaks and in dips. Those at the Fermi level are averaged over about 0.1 eV, so beside a steep edge they take in its tail.", "The rest of the states lies in shells that aren't named, such as most elements' outer s, or in no orbital, as between the atoms. Most metals' empty p shells aren't projected on, so their neighbours' counts and shares take in part of that weight.", "These states are calculated without spin–orbit coupling, which would split Ir 5d.", "The remaining notes are on the crystal's structure and ground state.", "A real form can lie above another if it is made at high pressure or temperature. DFT can also misrank two forms, as r²SCAN puts rutile above anatase, and hcp Co above bcc.", "r²SCAN can give a metal moments that are too large, or that the real one lacks, and can choose the wrong order."], "caution": "The crystal's structure or ground state is in some doubt; see the notes after the results.", "values": {"filled_shells": {"V 3d": {"electrons_per_atom": 3.8, "centre_eV": -2.22, "lower_mark_eV": -5.2, "upper_mark_eV": -0.3}, "Ir 5d": {"electrons_per_atom": 7.9, "centre_eV": -3.56, "lower_mark_eV": -5.6, "upper_mark_eV": -1.2}}, "states_at_the_fermi_level_per_eV_per_atom": 0.78, "mean_states_per_eV_per_atom_in_ranges_from_the_fermi_level": {"−1.5 to 0 eV": 0.99, "−0.3 to 0 eV": 0.93, "0 to 0.3 eV": 0.79, "0 to 1.5 eV": 1.03}, "shares_at_the_fermi_level_percent": {"V 3d": 66, "Ir 5d": 24, "the rest": 10}, "states_at_the_fermi_level_per_eV_per_atom_of_its_element": {"V 3d": 1.03, "Ir 5d": 0.38}}, "structure": {"cell": {"a": 2.751, "c": 3.629}, "sites": [["V", "1a", 0, 0, 0], ["Ir", "1d", 0.5, 0.5, 0.5]], "relaxed_in": "r²SCAN", "starting_structure": "a calculated one from the Materials Project"}, "ground_state": {"method": "r²SCAN", "program": "our DFT code", "energy_above_hull_meV_per_atom": 42, "magnetic_order": "antiferromagnetic"}, "notes_on_the_results": {"notes": ["Within 1.5 eV of the Fermi level the density of states, per eV and atom and averaged over about 0.1 eV, is highest (1.45) at the upper end of that range. Within 1.5 eV of the Fermi level it is lowest (0.77) at +0.05 eV.", "The remaining notes are on the crystal's structure and ground state.", "The crystal lies 42 meV per atom above another structure of this formula, a measured one (COD 2310206) in space group Cmmm.", "In its magnetic order, a distortion shifts atoms by up to 0.02 Å, which is averaged out in the structure that is given."]}, "run_times": {"this_property": ["Our DFT code, r²SCAN single point with density of states (8 atoms, 450 k-points, 2,754-point k-mesh for the density of states, spin-polarised): 17 s on 16 vCPUs (AMD EPYC)."]}}